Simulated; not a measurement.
{"formula": "Sr7O(BO3)4", "space_group": "C2/c", "property": "orbital make-up of the electronic states", "method": {"name": "r²SCAN, with Löwdin's projections of the states", "program": "our DFT code", "known_error": "In our tests on 61 crystals, our DFT code and VASP agreed within 0.05 eV on a centre and 1 point on a share nine times in ten, but another choice of orbitals often changes a share by 10 to 60% of itself, and typically moves a centre by 0.1 eV, or by 0.3 for an early metal's d and 0.7 for a metal's p."}, "notes": ["Our DFT code projects the states on free atoms' orbitals, made orthogonal by Löwdin's method, and our own script averages over energy, so counts and shares are approximate.", "A shell's centre is the mean energy of the middle 80% of its filled states, over all its element's atoms, and its marks are the means around their 10% and 90% points. Its count includes its share of the bonds, so a formally empty shell has one too.", "What a shell has below the lowest energy that is counted, as in the 2s bands of N, O and F, is left out, so its count can be short.", "Energies are from the valence-band top, and states are counted down to −12 eV. A shell may have gaps between its marks, so its centre is a mean and needn't be a level. Weight in a distant band can pull a mark far out, and the centre too.", "The shares of the highest filled and the lowest empty state are means over any states that are degenerate with them. Those within 0.3 eV can differ, since a flatter band nearby can outweigh that state.", "The rest of the states lies in shells that aren't named, such as most elements' outer s, or in no orbital, as between the atoms. Most metals' empty p shells aren't projected on, so their neighbours' counts and shares take in part of that weight.", "The empty d shell of Sr is projected on for the shares, and not for the counts.", "The d shell of Sr is wide enough to take in part of the neighbours' states, so its weight in the filled states can be too high.", "The remaining notes are on the crystal's structure and ground state.", "The gap in r²SCAN is typically 20 to 30% too narrow, by our tests."], "values": {"filled_shells": {"B 2p": {"electrons_per_atom": 1.0, "centre_eV": -3.98, "lower_mark_eV": -4.5, "upper_mark_eV": -3.0}, "O 2p": {"electrons_per_atom": 5.1, "centre_eV": -2.1, "lower_mark_eV": -4.8, "upper_mark_eV": -0.3}}, "shares_within_0.3_eV_of_the_valence_band_top_percent": {"O 2p": 93, "Sr 4d": 5, "the rest": 2}, "shares_within_0.3_eV_of_the_conduction_band_bottom_percent": {"Sr 4d": 85, "O 2p": 9, "B 2p": 3, "the rest": 3}, "shares_of_the_highest_filled_state_percent": {"O 2p": 94, "Sr 4d": 4, "the rest": 3}, "shares_of_the_lowest_empty_state_percent": {"Sr 4d": 88, "O 2p": 8, "B 2p": 2, "the rest": 2}}, "structure": {"cell": {"a": 8.335, "b": 19.047, "c": 8.303, "beta": 90.15}, "sites": [["Sr", "4e", 0, 0.0028, 0.25], ["Sr", "4e", 0, 0.1732, 0.25], ["Sr", "4e", 0, 0.4823, 0.25], ["Sr", "8f", 0.1044, 0.3258, 0.97], ["Sr", "8f", 0.2225, 0.1784, 0.6453], ["B", "8f", 0.0987, 0.1186, 0.9346], ["B", "8f", 0.1826, 0.3884, 0.6484], ["O", "4e", 0, 0.2986, 0.25], ["O", "8f", 0.0324, 0.0859, 0.5037], ["O", "8f", 0.0986, 0.4201, 0.526], ["O", "8f", 0.1034, 0.1929, 0.9457], ["O", "8f", 0.1933, 0.3133, 0.6465], ["O", "8f", 0.2189, 0.0863, 0.8498], ["O", "8f", 0.2413, 0.4214, 0.781]], "relaxed_in": "r²SCAN", "starting_structure": "a calculated one from the Open Quantum Materials Database"}, "ground_state": {"method": "r²SCAN", "program": "our DFT code", "energy_above_hull_meV_per_atom": 49, "magnetic_order": "none"}, "run_times": {"this_property": ["Our DFT code, r²SCAN single point with density of states, 2 runs (48 atoms, 48 k-points, 448-point k-mesh for the density of states): 2.2 to 3.2 min each on 16 vCPUs (AMD EPYC).", "Of these, the runs added for the analysis of the shells (methods run: r²SCAN) used 51 vCPU-minutes.", "Of these, the runs added for the analysis of the band edges (methods run: r²SCAN) used 36 vCPU-minutes.", "A calculation may also rest on runs that weren't added for it."]}}